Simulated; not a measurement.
{"material": "amorphous Hf₀.₅Ti₀.₅O₁.₄₅N₀.₃₆ on Si", "family": "amorphous insulators on silicon, germanium and other cubic channels", "design": {"channel": "Si", "host": "Hf", "guest": "Ti", "share": 0.5, "nitrogen": 0.2}, "what": "one cell of amorphous Hf₀.₅Ti₀.₅O₁.₄₅N₀.₃₆", "formula": "Hf19Ti19N14O55", "method": "Quenched from the melt with the learned potential PET-MAD, which also gave the vibrations, and relaxed with its cell in r²SCAN (our DFT code). The gap with vibrations is from one snapshot, so its difference from the gap at rest is noisy. A gap is at Γ. It passes over one filled level for every 20 anions, and up to as many empty ones that are spread over fewer than ten atoms. The optical permittivity is from r²SCAN in VASP.", "check_against_measurements": {"summary": "This method failed its check, against internal photoemission from one group on 12 channels and photoemission from seven groups on silicon. Between channels, a change in the insulator's conduction edge over the channel's valence edge was 0.68 eV off (root mean square), where 0.5 was allowed and predicting no change gives 0.70. A change of insulator was 0.69 eV off for electrons, against 0.64, and 0.87 for holes, against 0.92. Without silica, both were about twice as far off as predicting no change. Against internal photoemission, the conduction edges of insulators other than silica lay 0.5 eV too low on silicon, on average, and 0.5 eV too high on germanium. Barriers for holes were 0.7 eV too high on average, and Al₂O₃'s and HfO₂'s on silicon 0.9 to 2.3 eV too high. Nine of the alloy channels weren't compared, SiGe among them. The channel's gap, which the barrier for electrons subtracts, is unchecked, as are the density, the permittivity and the bonds.", "properties": {}}, "caveats": ["By our own rule, a cell is partly crystallised if its cations' strongest Bragg peak is over half a perfect crystal's. Glassy ones have 0.15 to 0.4 of it, and some lie between.", "The hybrid's gaps of these glasses can miss those of real films by about 2 eV either way. Silica's is 9.9 eV against a measured 8.9 (Afanas'ev and Stesmans, 2000)."], "quench_ps": 14.1, "partly_crystallised": false, "density_g_cm3": 6.682, "optical_permittivity_zz": 5.329, "gap_ev": {"r2scan": 2.865, "hse06": 3.86, "dielectric_dependent_pbe0": 4.08, "dielectric_dependent_pbe0_with_vibrations": 3.761}, "cations": {"Hf": {"anions_around": 6.684, "median_bond_angstrom": 2.13}, "Ti": {"anions_around": 5.632, "median_bond_angstrom": 1.958}}, "largest_force_left_ev_angstrom": 0.047, "structure_from_learned_potential": {"lattice_angstrom": [[11.003, 0.0, 0.0], [0.0, 11.003, 0.0], [0.0, 0.0, 11.003]], "sites_fractional": [["Ti", 0.1641, 0.7673, 0.5839], ["Ti", 0.2547, 0.5057, 0.9909], ["Hf", 0.0983, 0.2648, 0.3919], ["O", 0.3974, 0.9195, 0.3354], ["O", 0.9244, 0.2763, 0.1461], ["Ti", 0.7239, 0.624, 0.1109], ["O", 0.8992, 0.579, 0.2517], ["Hf", 0.0155, 0.557, 0.4062], ["N", 0.2181, 0.3175, 0.5354], ["O", 0.3121, 0.4564, 0.1422], ["O", 0.7211, 0.9325, 0.7101], ["Ti", 0.7341, 0.9177, 0.1061], ["O", 0.7611, 0.3876, 0.5778], ["Ti", 0.6729, 0.8772, 0.4245], ["N", 0.304, 0.0343, 0.9076], ["O", 0.3547, 0.2713, 0.793], ["O", 0.7707, 0.9158, 0.9502], ["O", 0.4365, 0.1474, 0.5954], ["O", 0.0498, 0.4259, 0.6914], ["Hf", 0.3945, 0.2817, 0.1831], ["O", 0.8888, 0.6228, 0.0084], ["Hf", 0.7105, 0.5734, 0.5926], ["N", 0.4679, 0.165, 0.3268], ["N", 0.829, 0.5119, 0.7718], ["O", 0.578, 0.7496, 0.3641], ["Ti", 0.856, 0.875, 0.6092], ["Ti", 0.9725, 0.1257, 0.148], ["Ti", 0.348, 0.1994, 0.4696], ["O", 0.1521, 0.6102, 0.0741], ["Hf", 0.0904, 0.0622, 0.6346], ["Hf", 0.4899, 0.01, 0.2025], ["O", 0.5513, 0.9204, 0.5288], ["O", 0.5309, 0.6213, 0.5461], ["N", 0.3541, 0.61, 0.3698], ["O", 0.1629, 0.4546, 0.3399], ["O", 0.654, 0.6932, 0.7408], ["Hf", 0.7266, 0.2512, 0.0996], ["O", 0.6543, 0.9624, 0.273], ["O", 0.0133, 0.8267, 0.5446], ["Ti", 0.8143, 0.4323, 0.2888], ["Hf", 0.2137, 0.9107, 0.0424], ["O", 0.7385, 0.2717, 0.3107], ["O", 0.5127, 0.9981, 0.7981], ["O", 0.3929, 0.5766, 0.9289], ["Hf", 0.9991, 0.7167, 0.1307], ["Hf", 0.6309, 0.8549, 0.8489], ["O", 0.2118, 0.0806, 0.4742], ["Hf", 0.1887, 0.1906, 0.9232], ["O", 0.1514, 0.5964, 0.5308], ["N", 0.1293, 0.1926, 0.7507], ["Hf", 0.7317, 0.3381, 0.7638], ["O", 0.5244, 0.392, 0.2531], ["O", 0.7046, 0.5145, 0.3939], ["O", 0.9032, 0.5867, 0.5499], ["O", 0.06, 0.1063, 0.2879], ["Ti", 0.1951, 0.3486, 0.7128], ["Ti", 0.3322, 0.9005, 0.7943], ["O", 0.1015, 0.6731, 0.2881], ["O", 0.1741, 0.3906, 0.9038], ["O", 0.3449, 0.786, 0.0985], ["N", 0.3361, 0.4783, 0.6732], ["O", 0.2308, 0.8091, 0.8882], ["O", 0.1076, 0.684, 0.7413], ["Ti", 0.9807, 0.5709, 0.6963], ["O", 0.3346, 0.252, 0.0161], ["Ti", 0.8004, 0.6474, 0.8651], ["Hf", 0.4641, 0.6173, 0.7352], ["N", 0.6616, 0.6889, 0.9696], ["O", 0.7618, 0.2825, 0.9327], ["O", 0.785, 0.1796, 0.6758], ["O", 0.7356, 0.4426, 0.1324], ["O", 0.5774, 0.221, 0.7693], ["Ti", 0.4622, 0.3418, 0.6722], ["O", 0.8118, 0.0733, 0.1286], ["Hf", 0.8233, 0.2378, 0.5005], ["Hf", 0.4204, 0.7829, 0.4652], ["O", 0.3561, 0.7506, 0.6391], ["Hf", 0.5342, 0.5637, 0.3353], ["N", 0.9421, 0.377, 0.3951], ["Hf", 0.6191, 0.0751, 0.6469], ["O", 0.8987, 0.747, 0.7693], ["N", 0.4508, 0.3659, 0.4853], ["N", 0.5798, 0.4568, 0.7231], ["O", 0.5621, 0.8963, 0.0591], ["Ti", 0.2997, 0.4753, 0.5058], ["O", 0.991, 0.1659, 0.5148], ["O", 0.301, 0.0298, 0.1647], ["Ti", 0.5723, 0.2798, 0.384], ["O", 0.2571, 0.2476, 0.2975], ["O", 0.8148, 0.7837, 0.168], ["O", 0.8032, 0.9806, 0.494], ["N", 0.5569, 0.6289, 0.1626], ["Ti", 0.2362, 0.5757, 0.2496], ["O", 0.7583, 0.7588, 0.5268], ["N", 0.1913, 0.9116, 0.6931], ["Hf", 0.46, 0.1532, 0.9054], ["O", 0.9669, 0.9647, 0.7303], ["O", 0.1079, 0.8793, 0.1964], ["Hf", 0.2129, 0.9696, 0.3209], ["O", 0.2333, 0.8266, 0.4424], ["O", 0.0355, 0.8345, 0.9834], ["N", 0.5485, 0.1671, 0.0806], ["Ti", 0.0578, 0.833, 0.8123], ["O", 0.4594, 0.7773, 0.8513], ["O", 0.6492, 0.1721, 0.4934], ["Ti", 0.4794, 0.7103, 0.0351], ["O", 0.081, 0.0877, 0.0253]]}, "structure_after_r2scan": {"lattice_angstrom": [[11.161, -0.022, -0.263], [-0.022, 10.61, -0.102], [-0.263, -0.102, 11.292]], "sites_fractional": [["Ti", 0.1527, 0.7773, 0.5697], ["Ti", 0.2657, 0.4885, 0.0116], ["Hf", 0.0919, 0.2572, 0.4025], ["O", 0.3909, 0.9184, 0.3216], ["O", 0.9097, 0.2965, 0.1689], ["Ti", 0.738, 0.6003, 0.1229], ["O", 0.8581, 0.5689, 0.2772], ["Hf", 0.9987, 0.5599, 0.4115], ["N", 0.2164, 0.3193, 0.5381], ["O", 0.2773, 0.4262, 0.1659], ["O", 0.7201, 0.9332, 0.7139], ["Ti", 0.7522, 0.9095, 0.1009], ["O", 0.7878, 0.3911, 0.599], ["Ti", 0.6656, 0.8825, 0.418], ["N", 0.3068, 0.0393, 0.9041], ["O", 0.3578, 0.2814, 0.7891], ["O", 0.7881, 0.8719, 0.9484], ["O", 0.4291, 0.1459, 0.599], ["O", 0.0586, 0.4369, 0.6814], ["Hf", 0.3773, 0.2552, 0.1864], ["O", 0.8996, 0.6174, 0.0254], ["Hf", 0.7086, 0.5678, 0.5824], ["N", 0.4684, 0.1558, 0.332], ["N", 0.8423, 0.5063, 0.7969], ["O", 0.5652, 0.7553, 0.3629], ["Ti", 0.8481, 0.8922, 0.6115], ["Ti", 0.971, 0.145, 0.1426], ["Ti", 0.3483, 0.2013, 0.4681], ["O", 0.1749, 0.6182, 0.086], ["Hf", 0.0936, 0.0648, 0.6317], ["Hf", 0.4902, 0.9787, 0.1787], ["O", 0.5484, 0.9323, 0.5182], ["O", 0.528, 0.6305, 0.5362], ["N", 0.3464, 0.6089, 0.3617], ["O", 0.1424, 0.4444, 0.3479], ["O", 0.6625, 0.6934, 0.7373], ["Hf", 0.7058, 0.2374, 0.0971], ["O", 0.6584, 0.9512, 0.2595], ["O", 0.0051, 0.8401, 0.5363], ["Ti", 0.8187, 0.3999, 0.2899], ["Hf", 0.2369, 0.9119, 0.0344], ["O", 0.7268, 0.2496, 0.3174], ["O", 0.5116, 0.9932, 0.7966], ["O", 0.4041, 0.5617, 0.9806], ["Hf", 0.0179, 0.7335, 0.1196], ["Hf", 0.634, 0.8499, 0.8472], ["O", 0.1993, 0.0846, 0.4762], ["Hf", 0.1924, 0.2035, 0.9161], ["O", 0.1517, 0.608, 0.5147], ["N", 0.1324, 0.2, 0.7472], ["Hf", 0.733, 0.3376, 0.769], ["O", 0.5023, 0.3868, 0.2494], ["O", 0.6778, 0.4854, 0.4103], ["O", 0.8984, 0.5959, 0.557], ["O", 0.0459, 0.1039, 0.2805], ["Ti", 0.2005, 0.3596, 0.7095], ["Ti", 0.3368, 0.8916, 0.7891], ["O", 0.0754, 0.6641, 0.2808], ["O", 0.1766, 0.4039, 0.8959], ["O", 0.3876, 0.8269, 0.0923], ["N", 0.3415, 0.4879, 0.6672], ["O", 0.2451, 0.8008, 0.8838], ["O", 0.1082, 0.6868, 0.724], ["Ti", 0.9704, 0.5728, 0.7049], ["O", 0.3425, 0.2766, 0.008], ["Ti", 0.8125, 0.6499, 0.8827], ["Hf", 0.4764, 0.6258, 0.7093], ["N", 0.6657, 0.6545, 0.9718], ["O", 0.738, 0.274, 0.9386], ["O", 0.7821, 0.1754, 0.6854], ["O", 0.7174, 0.4272, 0.1377], ["O", 0.5738, 0.2228, 0.7684], ["Ti", 0.4628, 0.3384, 0.6649], ["O", 0.8169, 0.0751, 0.11], ["Hf", 0.8159, 0.2323, 0.5125], ["Hf", 0.4119, 0.7926, 0.4587], ["O", 0.3691, 0.7727, 0.6348], ["Hf", 0.5284, 0.5627, 0.3325], ["N", 0.9328, 0.3721, 0.4101], ["Hf", 0.6115, 0.0757, 0.6463], ["O", 0.9101, 0.7421, 0.7794], ["N", 0.4356, 0.3655, 0.4798], ["N", 0.5881, 0.4556, 0.7005], ["O", 0.5888, 0.8862, 0.0401], ["Ti", 0.2959, 0.4767, 0.5033], ["O", 0.9831, 0.1599, 0.5167], ["O", 0.3088, 0.055, 0.1539], ["Ti", 0.5669, 0.2815, 0.3798], ["O", 0.2481, 0.2186, 0.3086], ["O", 0.8494, 0.7963, 0.1721], ["O", 0.7839, 0.0053, 0.5048], ["N", 0.5831, 0.6376, 0.1742], ["Ti", 0.2165, 0.5643, 0.2566], ["O", 0.754, 0.7696, 0.52], ["N", 0.1919, 0.9122, 0.6948], ["Hf", 0.4588, 0.1598, 0.9], ["O", 0.9689, 0.9667, 0.7249], ["O", 0.1365, 0.8822, 0.1856], ["Hf", 0.2207, 0.9908, 0.3118], ["O", 0.2303, 0.8436, 0.4409], ["O", 0.0571, 0.8429, 0.975], ["N", 0.5368, 0.1512, 0.0799], ["Ti", 0.0677, 0.8321, 0.8052], ["O", 0.4681, 0.7582, 0.8483], ["O", 0.6321, 0.2069, 0.5189], ["Ti", 0.5095, 0.6949, 0.0344], ["O", 0.0789, 0.1331, 0.0269]]}, "run_times": ["r²SCAN and HSE06 on the channel's crystal in our DFT code (8 atoms): 26 s on 16 vCPUs (Intel Xeon).", "melt, quench and vibrations of the glass with PET-MAD, 6 runs (107 atoms): 1,925 to 3,617 s each on 4 vCPUs (AMD EPYC).", "r²SCAN relaxation of the glass in our DFT code, 6 runs (107 atoms): 217 to 420 s each on 16 vCPUs (AMD EPYC).", "levels of the glass in our DFT code, once with HSE06 and twice with dielectric-dependent PBE0, 6 runs (107 atoms): 442 to 1,060 s each on 16 vCPUs (AMD EPYC, Intel Xeon).", "melt and quench of the insulator on the channel with PET-MAD, 10 runs (221 atoms): 563 to 1,511 s each on 16 vCPUs (AMD EPYC, Intel Xeon).", "r²SCAN relaxation of the stack in our DFT code, 10 runs (221 atoms): 122 to 383 s each on 16 vCPUs (AMD EPYC, Intel Xeon)."]}